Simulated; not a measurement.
{"formula": "CaLaRhGe2", "space_group": "C2/m", "property": "Bader charges", "method": {"name": "r²SCAN, with Bader's analysis of the density", "program": "our DFT code", "known_error": "In our tests on over 100 crystals, our DFT code's and VASP's mean charges of an element differed by 0.01 e in the median, and by about 0.3 e at most, in perchlorates, where our DFT code's match a calculation with all the electrons."}, "notes": ["Sites are numbered by element in the order of the structure's list, and are given only where an element's atoms differ by 0.05 e or more.", "A Bader charge is not an oxidation state: in a salt it's usually smaller, and in an alloy it also counts how the atoms share the space.", "Our own script averages the atoms' charges, and gives any maximum of the density on a bond between two like atoms of a non-metal or metalloid to those atoms.", "Electrons between the atoms, as in an electride, count as an atom's unless the density has a maximum there."], "values": {"mean_charges_e": {"Ca": 1.36, "La": 1.54, "Rh": -1.06, "Ge": -0.92}, "charges_of_unlike_sites_e": {"Ge1": -0.59, "Ge2": -1.24}, "mean_basin_volumes_Å3": {"Ca": 14.8, "La": 22.6, "Rh": 24.8, "Ge": 27.0}}, "structure": {"cell": {"a": 10.767, "b": 4.368, "c": 11.001, "beta": 115.97}, "sites": [["Ca", "4i", 0.0948, 0, 0.3989], ["La", "4i", 0.2975, 0, 0.8414], ["Rh", "4i", 0.4339, 0, 0.1809], ["Ge", "4i", 0.0463, 0, 0.9152], ["Ge", "4i", 0.3883, 0, 0.387]], "relaxed_in": "r²SCAN", "starting_structure": "a calculated one from the Open Quantum Materials Database"}, "ground_state": {"method": "r²SCAN", "program": "our DFT code", "energy_above_hull_meV_per_atom": 55, "magnetic_order": "none"}, "run_times": {"this_property": ["Our DFT code, r²SCAN single point with Bader charges (10 atoms, 450 k-points): 27 s on 16 vCPUs (AMD EPYC)."]}}